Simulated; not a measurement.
{"molecule": "GeF4(PMe3)", "what": "The cross section and rate for the ionisation of tetrafluoro(trimethylphosphine)germanium by electrons, with its polarisability, in the gas", "formula": "C3H9F4GeP", "ligands": {"PMe3": "trimethylphosphine"}, "about": "Each species is calculated as one molecule in vacuum, in its lowest form found. Molecules are chosen to fill series, and some have never been made.", "series": ["The ions of MF4(PMe3), in the gas", "The ions of GeF4L (L neutral), in the gas"], "method": {"structure": "The lowest form found of the neutral, a singlet, from starts that the learned potential OrbMol-v2 proposed. It was relaxed in ωB97X-D3(BJ), in PySCF.", "cross_section": "The binary-encounter-Bethe (BEB) model of Kim and Rudd (Phys. Rev. A 50, 3954), a formula with no fitted constant, on the binding and kinetic energies of Hartree–Fock orbitals from PySCF 2.15.1. Those are in def2-TZVP. The level with the largest share (94%) of the orbital that ωB97X-D3(BJ)'s ion lacks is moved to ωB97M-V's vertical ionisation energy, as is any that lies above that, and the others keep Hartree–Fock's energies, which are often too deep. The rates depend strongly on those levels, so they're rougher than the peak. It's the total over all the ions that a collision gives, but leaves out excitation followed by autoionisation. Orbitals of like energies are listed together. Atoms beyond Ne have that basis uncontracted, and SBKJC core potentials, after Huo and Kim (Chem. Phys. Lett. 319, 576). Ionisation from those cores is left out.", "on_G₀W₀'s_levels": "The same sum, on ωB97X-D3(BJ)'s orbitals in that basis, with their binding energies from PySCF's G₀W₀ (density-fitted, by analytic continuation), and with no level moved. Each estimates a band of the photoelectron spectrum, without spin–orbit coupling, though beyond about 20 eV a real band often breaks up into satellites. Levels that DFT puts deeper than 40 eV only keep DFT's energies, and are marked so. A level's make-up is Löwdin's, in the free atoms' orbitals.", "dipole_and_polarisability": "ωB97M-V without its VV10 term, in PySCF, with all electrons in x2c-TZVPPall and diffuse functions. The polarisability is the electronic part alone, from the dipole in small static fields."}, "checks_against_measurements": ["On 13 measured peak cross sections of main-group molecules (etchants, CO2 and halides of Si, Ga, Ge and Sn), BEB on Hartree–Fock's levels is off by a mean of 1.54 Å² (20.6%), and it misses the limits that were set beforehand (20% in values, 50% in their differences, and 85% of those with the right sign). Its mean signed error is -9.8%, and its largest is 3.71 Å². Its differences between related molecules are 38% off, and 10 of the 11 that are clearly not zero have the right sign. On those 13, BEB on G₀W₀'s levels is off by 22.7%, and misses the limits too. On 7 more (alcohols, oxides of nitrogen and C2H2), which are too few to judge, the two are off by 12.5% and 20.6%, or 16.1% and 19.5% with a rough value for SiMe4.", "The rates, and the cross sections away from the peak, aren't checked.", "On 240 measured photoelectron bands up to 20 eV, of 50 small closed-shell molecules with no metal (matched in order), G₀W₀ is off by a mean of 0.24 eV (1.6%) and at most 1.0 eV, which passes the limit of 3% that was set beforehand. On 58 measured first bands of closed shells, many with heavy atoms, G₀W₀ is off by a mean of 0.15 eV (1.3%) and at most 0.5 eV, which passes the limit of 3% that was set beforehand. Radicals' aren't checked.", "On 16 measured polarisabilities (of hydrides, halides, three metallocenes and OsO4), ωB97M-V is off by a mean of 0.31 Å³ (3.6%), which passes the limit of 6% that was set beforehand, as do its trends. It had no case like this one, so this counts as unchecked."], "vertical_ionisation_energy_eV": {"ωB97M-V": 10.36, "PBE0-D3(BJ)": 10.16, "r²SCAN-D4": 9.93, "B2GP-PLYP-D3(BJ)": 10.38}, "Hartree–Fock_orbitals_[binding_eV,kinetic_eV,electrons]": [[11.5, 39.6, 2, "moved to the ionisation energy"], [14.2, 29.5, 4], [15.8, 29.6, 2], [15.9, 85.9, 6], [16.3, 33.5, 4], [16.6, 82.9, 2], [16.9, 68.3, 4], [17.0, 58.0, 4], [17.2, 41.9, 2], [17.6, 54.9, 4], [18.4, 72.5, 4], [18.5, 50.8, 2], [20.6, 44.1, 2], [22.1, 39.2, 2], [26.9, 33.7, 4], [29.5, 24.3, 2], [41.5, 104.9, 6], [42.4, 98.0, 2], [306.6, 435.9, 6], [714.3, 1013.4, 8]], "BEB_cross_section_Å²": {"12 eV": 0.177, "15 eV": 0.585, "20 eV": 3.03, "30 eV": 8.52, "50 eV": 14.1, "70 eV": 16.0, "100 eV": 16.5, "200 eV": 14.1, "500 eV": 8.8, "1000 eV": 5.47}, "its_peak": {"eV": 94, "Å²": 16.5}, "BEB_rate_coefficient_for_Maxwellian_electrons_m³_per_s": {"kT = 2 eV": {"value": 1.2e-16, "with_the_methods'_highest_and_lowest_ionisation_energies": [1.2e-16, 1.4e-16]}, "kT = 3 eV": {"value": 1.3e-15, "with_the_methods'_highest_and_lowest_ionisation_energies": [1.3e-15, 1.4e-15]}, "kT = 5 eV": {"value": 1.2e-14, "with_the_methods'_highest_and_lowest_ionisation_energies": [1.1e-14, 1.2e-14]}, "kT = 10 eV": {"value": 8.1e-14, "with_the_methods'_highest_and_lowest_ionisation_energies": [8.1e-14, 8.3e-14]}}, "on_G₀W₀'s_levels": {"G₀W₀_levels_[binding_eV,kinetic_eV,electrons,make-up]": [[10.7, 47.6, 2, "38% P 3p, 30% F 2p"], [13.4, 32.0, 4, "59% C 2p"], [13.5, 88.5, 4, "99% F 2p"], [14.1, 86.3, 4, "98% F 2p"], [14.6, 79.1, 8, "94% F 2p"], [15.0, 29.1, 2, "59% C 2p, 38% H 1s"], [15.5, 31.8, 4, "55% C 2p, 32% H 1s"], [15.6, 60.1, 2, "61% F 2p"], [16.2, 26.2, 4, "55% C 2p, 27% H 1s"], [16.2, 70.0, 4, "81% F 2p"], [16.8, 31.1, 2, "43% C 2p, 21% H 1s"], [18.6, 47.9, 2, "42% F 2p"], [19.9, 32.6, 2, "18% C 2p"], [23.8, 34.5, 4, "52% C 2s, 35% H 1s"], [25.8, 24.0, 2, "40% C 2s, 26% P 3s"], [35.4, 105.8, 6, "90% F 2s"], [36.2, 96.2, 2, "84% F 2s"], [280.7, 435.5, 6, "99% C 1s", "DFT's"], [672.6, 1012.9, 8, "100% F 1s", "DFT's"]], "BEB_cross_section_Å²": {"12 eV": 0.113, "15 eV": 0.793, "20 eV": 4.53, "30 eV": 11.0, "50 eV": 17.1, "70 eV": 19.0, "100 eV": 19.2, "200 eV": 16.2, "500 eV": 10.0, "1000 eV": 6.19}, "its_peak": {"eV": 88, "Å²": 19.3}, "BEB_rate_coefficient_for_Maxwellian_electrons_m³_per_s": {"kT = 2 eV": 1.4e-16, "kT = 3 eV": 1.7e-15, "kT = 5 eV": 1.6e-14, "kT = 10 eV": 1e-13}, "agreement": "Its first level, at 10.71 eV, is 3% above ωB97M-V's vertical ionisation energy. Its peak is 17% above that on Hartree–Fock's levels, and its rate at kT = 3 eV is 37% above theirs."}, "in_ωB97M-V": {"dipole_moment_D": 8.54, "mean_polarisability_Å³": 13.6}, "atoms_in_ωB97X-D3(BJ)_Å": "Ge 0.000 0.000 0.000; F -0.795 -0.736 -1.384; F -0.062 1.745 0.195; F -1.298 -0.314 1.100; F 1.188 -0.926 0.907; C 1.287 1.483 -2.892; P 1.801 0.432 -1.518; C 3.177 1.265 -0.701; C 2.453 -1.092 -2.232; H 0.466 0.985 -3.429; H 0.913 2.434 -2.488; H 2.122 1.674 -3.583; H 3.532 0.630 0.124; H 4.001 1.459 -1.404; H 2.816 2.214 -0.280; H 2.802 -1.741 -1.417; H 1.641 -1.606 -2.766; H 3.282 -0.885 -2.925", "run_times": ["ωB97X-D3(BJ) relaxations of a neutral species, with its vibrations, and its single points in four functionals and with spin–orbit coupling, and its ions at that structure, its Hartree–Fock orbitals and its dipole in small fields, in PySCF (18 atoms): 1,186 s on 8 vCPUs (AMD EPYC).", "ωB97X-D3(BJ) single points of a neutral and its cation, with the neutral's Hartree–Fock orbitals and G0W0 levels, in PySCF (18 atoms): 238 s on 8 vCPUs (AMD EPYC)."]}